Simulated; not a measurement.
{"guest": "W", "face": "NiSi(111)", "about": "W in place of Si, from the face inwards. That bears on whether it gathers at the face of a growing film of NiSi, or is buried in it. The face was cut from the crystal with a = 5.16, b = 3.36, c = 5.60 Å, with Ni and Si outermost.", "method": "Plane-wave PAW DFT in VASP 6.6.1, with its usual datasets at 450 eV. rev-vdW-DF2 made the structures, from the proposals of the learned potential PET-MAD. RPBE, BEEF-vdW and r²SCAN+rVV10 are single points on those, with all lengths scaled to each one's own lattice. The face is an ideal one, in a small cell with no other defect, and energies are electronic unless they say otherwise. The slab is Ni36Si40, 10.7 Å thick with its lowest 26 atoms held, in a cell of 0.77 nm² by 24.3 Å. Its k-mesh is 2×3 shifted for structures and 4×5 shifted for energies, which are extrapolated from a Gaussian smearing of 0.2 eV, and have a dipole correction. The slab's runs have no spin, and each state was tested for a magnet from one start in rev-vdW-DF2. As the clean slab relaxed, an atom moved by 0.33 Å from the ideal cut. Against rev-vdW-DF2's, lengths are +1.0% in RPBE, +0.5% in BEEF-vdW, -0.8% in r²SCAN+rVV10. The guest is counted from solid W, and the atom that it replaces from solid Si, which needn't be in equilibrium with this compound.", "search": "One Si atom was replaced in each of 4 of its planes. At each site, PET-MAD relaxed 32 starts up to 1.5 Å off the site, and DFT the lowest one or two that stayed within 2.4 Å of it and left the other atoms on theirs. Any structure in which whole planes of the film had slid was set aside, even if lower, since these values are for the unfaulted film. The guest may be lower between the atoms, on top of the face, or where a neighbour has filled the site, none of which is sought here, and nor is any barrier.", "known_errors": ["Our check against measurements, mostly quoted ones, had only lone atoms in pure metals, with no halogen and only two on a lattice site. It added the interstitials' zero-point energies. For the deepest H's energy against the enthalpy of solution in the bulk, in 14 cases (H), rev-vdW-DF2 was off by a mean 0.11 eV (24% of their mean size), and by 21% in the changes between them, which met our mark. The first figure is 42% in RPBE, 52% in BEEF-vdW and 23% in r²SCAN+rVV10. For the face's state against the deepest, beside the enthalpy of segregation, in 15 cases (C, S, Si and H), rev-vdW-DF2 was off by a mean 0.29 eV (23% of their mean size), and by 56% in the changes between them, which missed our mark. The first figure is 25% in RPBE, 25% in BEEF-vdW and 30% in r²SCAN+rVV10. Those on a lattice site were off by 0.70 eV (50%) and 0.75 eV (79%), against measurements that we had marked beforehand as weak.", "In random samples, the differences between a case's states and tops moved by a mean 0.01 eV (1% of their mean size) and at most 0.10 eV, in 174 cases, with two more k-points each way in rev-vdW-DF2. Lone atoms' formation energies then moved by a mean 0.01 eV (1% of their mean size) and at most 0.14 eV, in 171 cases. The Bader charges' grid wasn't tested.", "Our DFT code, a second code with its own datasets, differed on the energies between states and tops by a mean 0.02 eV (1% of their mean size) and at most 0.14 eV, in 122 cases, and in r²SCAN+rVV10 by a mean 0.02 eV (1% of their mean size) and at most 0.15 eV, in 122 cases. It didn't repeat the formation energies.", "On lattice sites, a larger slab moved those differences in rev-vdW-DF2 by a mean 0.11 eV (13% of their mean size) and at most 0.53 eV, in 18 cases, and the formation energies by a mean 0.09 eV (5% of their mean size) and at most 0.59 eV, in 20 cases.", "Between the atoms, a larger slab moved those differences in rev-vdW-DF2 by a mean 0.08 eV (4% of their mean size) and at most 0.37 eV, in 9 cases, and the formation energies by a mean 0.05 eV (4% of their mean size) and at most 0.20 eV, in 9 cases.", "With three times the starts, on the same potential, 1 of 119 states and 1 of 15 tops were new or over 0.05 eV lower."], "sites": [{"site_under_the_outermost_atoms_Å": 0.0, "the_guest_lies": "in the site", "formation_energy_eV": {"rev-vdW-DF2": 2.89, "RPBE": 2.67, "BEEF-vdW": 2.67, "r²SCAN+rVV10": 2.95, "range": "0.28 eV, 10% of their mean size", "signs": "agree"}, "energy_over_that_at_4.9_Å_eV": {"rev-vdW-DF2": -0.1, "RPBE": -0.19, "BEEF-vdW": -0.17, "r²SCAN+rVV10": -0.19, "range": "0.09 eV, 55% of their mean size", "signs": "agree"}, "in_rev-vdW-DF2": {"move_off_the_site_Å": 0.55, "height_over_the_clean_face's_outermost_atoms_Å": -0.17, "nearest_neighbours_Å": {"Ni": [2.36, 2.5, 2.57, 2.65], "Si": [2.52, 2.59, 2.61]}, "bader_charge_e": 0.46, "largest_move_of_a_film_atom_Å": 0.78, "it_and_its_neighbours_Å": "W 0.00 0.00 -0.17; Ni 0.08 1.46 -2.03; Ni -2.49 -0.29 -0.21; Si -1.10 -2.26 -0.35; Ni 2.21 0.06 -1.50; Si -1.77 1.89 -0.29; Si -1.47 -0.28 -2.31; Ni 1.19 -2.33 -0.60"}}, {"site_under_the_outermost_atoms_Å": 0.3, "the_guest_lies": "beside or over the vacancy, rather than in it", "formation_energy_eV": {"rev-vdW-DF2": 2.67, "RPBE": 2.52, "BEEF-vdW": 2.52, "r²SCAN+rVV10": 2.72, "range": "0.20 eV, 8% of their mean size", "signs": "agree"}, "energy_over_that_at_4.9_Å_eV": {"rev-vdW-DF2": -0.32, "RPBE": -0.35, "BEEF-vdW": -0.32, "r²SCAN+rVV10": -0.42, "range": "0.10 eV, 28% of their mean size", "signs": "agree"}, "in_rev-vdW-DF2": {"move_off_the_site_Å": 0.87, "height_over_the_clean_face's_outermost_atoms_Å": -0.31, "nearest_neighbours_Å": {"Ni": [2.37, 2.48, 2.63, 2.78], "Si": [2.57, 2.61, 2.85]}, "bader_charge_e": 0.54, "largest_move_of_a_film_atom_Å": 0.4, "it_and_its_neighbours_Å": "W 0.00 0.00 -0.31; Ni -1.27 -1.04 -2.02; Ni 1.97 1.51 -0.22; Si -2.57 0.09 -0.25; Si -0.58 -2.52 0.03; Ni -0.16 1.30 -2.60; Ni 1.22 -2.25 -1.40; Si 2.75 -0.71 -0.55"}}, {"site_under_the_outermost_atoms_Å": 2.5, "the_guest_lies": "in the site", "formation_energy_eV": {"rev-vdW-DF2": 2.56, "RPBE": 2.27, "BEEF-vdW": 2.27, "r²SCAN+rVV10": 2.6, "range": "0.33 eV, 14% of their mean size", "signs": "agree"}, "energy_over_that_at_4.9_Å_eV": {"rev-vdW-DF2": -0.42, "RPBE": -0.59, "BEEF-vdW": -0.56, "r²SCAN+rVV10": -0.54, "range": "0.17 eV, 32% of their mean size", "signs": "agree"}, "in_rev-vdW-DF2": {"move_off_the_site_Å": 0.73, "height_over_the_clean_face's_outermost_atoms_Å": -1.85, "nearest_neighbours_Å": {"Ni": [2.39, 2.49, 2.51, 2.66, 2.77], "Si": [2.59, 2.6, 2.68, 2.73]}, "bader_charge_e": 0.6, "largest_move_of_a_film_atom_Å": 0.82, "it_and_its_neighbours_Å": "W 0.00 0.00 -1.85; Ni -0.03 1.11 0.26; Ni -2.26 0.58 -2.72; Ni 0.97 -1.92 -3.15; Si -1.37 -1.62 -3.33; Si 1.30 -2.00 -0.82; Ni 1.74 0.51 -3.80; Si -2.15 0.15 -0.27; Si 2.08 0.21 -0.10; Ni 1.79 2.07 -1.46"}}, {"site_under_the_outermost_atoms_Å": 4.9, "the_guest_lies": "in the site", "formation_energy_eV": {"rev-vdW-DF2": 2.99, "RPBE": 2.86, "BEEF-vdW": 2.84, "r²SCAN+rVV10": 3.14, "range": "0.30 eV, 10% of their mean size", "signs": "agree"}, "in_rev-vdW-DF2": {"move_off_the_site_Å": 0.46, "height_over_the_clean_face's_outermost_atoms_Å": -4.53, "nearest_neighbours_Å": {"Ni": [2.44, 2.44, 2.45, 2.6, 2.61, 2.64, 2.96], "Si": [2.63, 2.82, 2.82, 2.93]}, "bader_charge_e": 0.7, "largest_move_of_a_film_atom_Å": 0.58, "it_and_its_neighbours_Å": "W 0.00 0.00 -4.53; Ni -0.05 -0.04 -2.10; Ni -2.33 -0.09 -5.24; Ni 1.90 1.52 -4.24; Ni 1.81 -0.03 -6.39; Ni -0.45 1.28 -6.76; Si 0.78 -2.06 -3.10; Ni 0.90 -2.32 -5.43; Si 0.09 2.19 -2.76; Si -1.37 -2.17 -5.71; Si -2.24 -0.77 -2.80; Ni -2.13 1.48 -3.10"}}], "doubts": ["Some of these results are doubtful; see the notes after them."], "notes_on_the_results": {"doubts": ["The state at 0.0 Å has a whole plane of the film shifted sideways by 0.3 Å, so its energy may depend on the slab's size.", "The state at 2.5 Å has a whole plane of the film shifted sideways by 0.3 Å, so its energy may depend on the slab's size."]}, "run_times": ["rev-vdW-DF2 single points on a crystal at several volumes in VASP, 3 runs (1 to 8 atoms): 395 to 1,259 s each on 16 vCPUs (AMD EPYC).", "RPBE single points on a crystal at several volumes in VASP, 3 runs (1 to 8 atoms): 21 to 200 s each on 16 vCPUs (AMD EPYC).", "BEEF-vdW single points on a crystal at several volumes in VASP, 3 runs (1 to 8 atoms): 228 to 592 s each on 16 vCPUs (AMD EPYC, Intel Xeon).", "r²SCAN+rVV10 single points on a crystal at several volumes in VASP, 3 runs (1 to 8 atoms): 94 to 719 s each on 16 vCPUs (AMD EPYC).", "a search with the learned potential PET-MAD, 5 runs (76 atoms): 60 to 130 s each on 16 vCPUs (AMD EPYC).", "rev-vdW-DF2 relaxation of a slab in VASP, with the learned potential PET-MAD choosing the steps, 11 runs (76 atoms): 542 to 1,483 s each on 16 vCPUs (AMD EPYC, Intel Xeon).", "rev-vdW-DF2 single point on a slab in VASP, with Bader's charges by critic2, 6 runs (76 atoms): 776 to 990 s each on 16 vCPUs (AMD EPYC, Intel Xeon).", "RPBE, BEEF-vdW and r²SCAN+rVV10 single points on a slab in VASP, 5 runs (76 atoms): 3,671 to 5,338 s each on 16 vCPUs (AMD EPYC).", "rev-vdW-DF2 test for spin in VASP, 5 runs (76 atoms): 1,515 to 7,164 s each on 16 vCPUs (AMD EPYC)."]}